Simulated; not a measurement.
{"formula": "CH10AlFN2O6P2", "space_group": "Cmcm", "property": "point defect", "of": {"defect": "Mg on Al's site"}, "method": {"name": "DD-RSH-CAM supercell at one k-point, with the atoms held where r²SCAN+rVV10 left them after a search in PBEsol, and corrected for its size", "program": "VASP 6.6.1, with our DFT code for the band gap and the permittivities, and pydefect 0.10.1 for the correction", "known_error": "Four deep acceptors' levels were 0.4 to 1.2 eV deeper than measured."}, "notes": ["Charges from +1 to −1 were calculated, in a supercell of 92 atoms whose images lie 9.1 Å apart. There, at one mean-value k-point, away from Γ, VASP relaxed eight defect structures with PBEsol, and then, with r²SCAN+rVV10, the best at each charge that the defect held. A relaxation stops, often at its first step in the second functional, once it is predicted to gain under 4 meV more in the first or 8 meV in the second, and that gain is counted. One that runs out of steps may have up to 50 meV left. The size correction (after Kumagai and Oba) uses a static permittivity of 4.6 to 5.6 by axis.", "Only the nearest neighbours are listed, so longer bonds may be left out.", "In our tests on nine oxides of Zn, Cd or main-group metals, DD-RSH-CAM's gap was always wider than the measured one, by 0.7 eV on average. So this gap may be too wide, and levels may lie nearer one edge or both than is given.", "The remaining notes are on the crystal's structure and ground state.", "The gap in r²SCAN+rVV10 is typically 20 to 30% too narrow, by our tests."], "caution": "Some of these results are doubtful; see the notes after them.", "values": {"host_band_gap_eV": 10.11, "stable_charges": [0, -1], "further_charges_may_be_stable": true, "transition_levels": [{"charges": "0/-1", "above_valence_band_eV": 2.8, "below_conduction_band_eV": 7.31}]}, "structure": {"cell": {"a": 16.613, "b": 7.374, "c": 7}, "sites": [["N", "8g", 0.1782, 0.238, 0.25], ["H", "8f", 0, 0.5167, 0.6261], ["H", "8g", 0.1764, 0.3792, 0.25], ["H", "8g", 0.2373, 0.1919, 0.25], ["H", "16h", 0.1477, 0.1944, 0.1301], ["Al", "4a", 0, 0, 0], ["C", "4c", 0, 0.5726, 0.25], ["P", "8g", 0.0885, 0.7166, 0.25], ["O", "8g", 0.1652, 0.6086, 0.25], ["O", "16h", 0.0807, 0.1639, 0.5701], ["F", "4c", 0, 0.0935, 0.25]], "relaxed_in": "r²SCAN+rVV10", "starting_structure": "a measured one from the Crystallography Open Database"}, "ground_state": {"method": "r²SCAN+rVV10", "program": "our DFT code", "energy_above_hull_meV_per_atom": 0, "magnetic_order": "none"}, "notes_on_the_results": {"notes": ["VASP then ran DD-RSH-CAM on three of the defect's structures and on the perfect cell, with the atoms held. Those are the states that were stable in r²SCAN or might become so, and the hybrid hasn't tested any other charge. The valence-band top is the perfect cell's highest level, moved by r²SCAN's step from its k-point to the true top, and the gap of 10.1 eV is DD-RSH-CAM's by our DFT code. DD-RSH-CAM's share of exact exchange falls from 100% at short range to 43% at long range, which is the inverse of the crystal's electronic permittivity, and is half way between at 0.4 Å.", "As the Fermi level rises through the gap, the defect's charge goes from 0 to −1. (0/−1) lies 2.80 eV above the valence-band top and 7.31 eV below the conduction-band bottom. No positive state was found to be stable in the gap (but no starting structure put a second hole into the first one's distortion).", "Counting from the valence-band top, the study from r²SCAN+rVV10's energies, in HSE06's gap of 7.3 eV, has (0/−1) at 2.15 eV. That puts (0/−1) 5.18 eV below HSE06's conduction-band bottom. That study's energy at a charge of 0 isn't plain r²SCAN's, whose self-interaction tends to spread a carrier. The trapped hole's energy is taken from its orbital, as calculated in the same structure without that carrier.", "At a charge of −1, it has 2 F at 2.00 Å and 4 O at 2.03 Å, where Al had 4 O at 1.87 Å and 2 F at 1.88 Å. At a charge of 0, with one unpaired electron and 69% of the atoms' spin on one O, it has 2 F at 1.98 Å and 4 O at 2.00 to 2.23 Å, where Al had 4 O at 1.87 Å and 2 F at 1.88 Å.", "At a charge of 0, DD-RSH-CAM leaves a force of 3.0 eV/Å, net of any in the perfect cell, on an atom, so that state might gain up to some tenths of an eV by relaxing. With self-interaction taken out, the study in r²SCAN traps a hole 2.15 eV from the valence-band top, at a charge of 0. Methods can differ by half an eV or more on such a carrier, even on one structure."]}, "run_times": {"this_property": ["Our DFT code, r²SCAN DFPT permittivity and Born charges with their ground state (46 atoms, 24 k-points, further k-points of its own for the field's response): 17 s on 16 vCPUs (AMD EPYC).", "Our DFT code, RPA@r²SCAN dielectric matrix at one q-point with its ground state (46 atoms, 4 k-points, 1,789 empty bands, 150 eV screening cutoff): 2.7 min on 16 vCPUs (Intel Xeon).", "Our DFT code, DD-RSH-CAM single point (46 atoms, 3×3×3 k-mesh): 86 s on 16 vCPUs (Intel Xeon).", "Our DFT code, DD-RSH-CAM's screened stand-in single point with band energies (46 atoms, 3×3×3 k-mesh, bands at 2 k-points): 2.0 min on 16 vCPUs (Intel Xeon).", "Our DFT code, r²SCAN single point (46 atoms, 24 k-points): 11 s on 4 vCPUs (AMD EPYC).", "Our DFT code, r²SCAN single point (46 atoms, 90 k-points): 11 s on 16 vCPUs (AMD EPYC).", "Our DFT code, r²SCAN single point with band energies, 2 runs (46 atoms, 24 k-points): 8 s (bands at 18 k-points) and 11 s (bands at 33 k-points) on 16 vCPUs (AMD EPYC).", "Our DFT code, HSE06 single point with band energies (46 atoms, 3×3×3 k-mesh, bands at 2 k-points): 2.1 min on 16 vCPUs (AMD EPYC).", "Our DFT code, r²SCAN single point with band energies (46 atoms, 48 k-points, bands at 4 k-points): 8 s on 16 vCPUs (AMD EPYC).", "Our DFT code, r²SCAN DFPT Γ-point phonons, permittivity and Born charges with their ground state (46 atoms, 24 k-points, further k-points of its own for the field's response): 65 s on 16 vCPUs (AMD EPYC).", "pydefect, finite-size charge corrections, 17 runs: 2 to 4 s each on 4 vCPUs, summing to 44 s.", "Its runs, timed or not, include those on the perfect crystal, and the semilocal search for the defect's structures."]}}